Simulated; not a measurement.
{"material": "amorphous B₆₇H₂₄N₉ at 1.426 g/cm³", "nominal_atomic_percent": {"B": 67.0, "H": 24.0, "N": 9.0}, "how_its_cells_were_made": "Learned potentials (NEPs) cooled 6 melts of about 121 atoms (starting temperature 2300 to 2800 K) at 5 to 22 K/ps, at the stated density. Of several coolings of each, the amorphous one of lowest energy was annealed by the learned potential PET-MAD. The amorphous ones were 6 from NEP89. VASP, in r²SCAN+rVV10 without spin, then relaxed each glass's atoms at 0 K. Springs hindered gas molecules from forming while it was hot. The density is an input. So fast a quench leaves far more dangling bonds than a real film has, and the composition may really crystallise or unmix.", "cell": "Number 5 of 5. One cell's values scatter about the glass's.", "atoms_in_the_cell": {"B": 82, "H": 29, "N": 11}, "structure": {"method": "A learned potential's quench, last relaxed in r²SCAN+rVV10 by our DFT code.", "cubic_cell_side_angstrom": 10.76, "positions_angstrom": {"B": [[5.62, 0.19, 4.12], [2.78, 0.65, 4.18], [3.52, 2.18, 4.64], [0.04, 10.43, 1.38], [9.37, 4.61, 6.11], [3.97, 10.13, 3.8], [4.35, 1.16, 3.47], [1.24, 8.69, 3.44], [8.89, 8.43, 3.19], [8.62, 0.92, 4.08], [7.11, 5.43, 0.04], [6.7, 8.07, 9.91], [9.56, 10.24, 3.88], [10.51, 9.43, 2.69], [10.63, 7.74, 2.9], [2.39, 8.44, 0.85], [1.74, 7.88, 8.48], [0.53, 10.25, 4.01], [2.91, 1.0, 5.93], [0.27, 8.38, 6.27], [9.27, 8.84, 6.13], [3.95, 0.8, 8.76], [4.29, 2.25, 6.23], [1.2, 0.78, 1.99], [8.32, 6.5, 0.79], [3.96, 8.78, 10.75], [3.99, 8.77, 5.22], [2.12, 9.53, 8.68], [3.8, 6.77, 2.68], [7.9, 3.11, 4.92], [3.77, 10.1, 8.07], [2.51, 6.76, 1.44], [10.04, 2.16, 5.92], [5.35, 9.06, 4.16], [1.5, 1.91, 8.73], [5.0, 7.4, 0.02], [4.48, 0.7, 7.08], [7.93, 7.87, 1.8], [6.06, 6.48, 9.71], [1.21, 9.6, 0.53], [6.8, 9.17, 0.5], [0.29, 6.19, 7.34], [5.7, 10.67, 6.07], [2.7, 8.21, 2.56], [2.55, 1.02, 0.45], [4.69, 8.34, 2.77], [0.1, 10.72, 10.47], [4.03, 6.11, 1.0], [5.32, 2.1, 4.77], [3.76, 9.39, 1.65], [6.9, 6.11, 1.77], [2.82, 10.0, 5.26], [5.57, 8.94, 5.92], [7.8, 6.74, 9.83], [9.64, 6.92, 3.98], [1.31, 9.22, 5.15], [10.68, 1.35, 0.88], [6.69, 9.84, 4.91], [2.28, 0.32, 8.38], [3.48, 10.43, 0.34], [1.53, 1.25, 6.97], [4.32, 1.07, 10.47], [0.62, 7.47, 4.6], [8.43, 7.76, 4.91], [1.48, 2.14, 1.04], [1.1, 1.47, 10.25], [2.0, 5.42, 8.95], [5.36, 8.68, 1.2], [4.62, 10.21, 9.7], [3.08, 7.21, 10.53], [6.29, 9.8, 9.67], [10.63, 10.14, 5.67], [0.67, 3.79, 7.36], [4.15, 9.88, 6.5], [5.52, 5.73, 0.6], [1.79, 10.63, 10.05], [8.19, 8.13, 0.11], [5.39, 7.05, 1.8], [5.85, 1.54, 6.48], [9.84, 7.17, 5.67], [8.28, 9.46, 4.69], [7.0, 1.22, 3.72]], "H": [[1.76, 3.25, 1.38], [7.0, 10.35, 10.75], [7.04, 10.1, 8.78], [1.38, 6.55, 4.75], [2.92, 3.15, 4.3], [9.36, 5.98, 1.03], [9.08, 8.79, 10.46], [7.03, 5.33, 2.66], [1.6, 6.0, 1.52], [7.4, 4.31, 10.55], [9.37, 5.82, 3.63], [10.11, 10.37, 9.6], [0.04, 7.07, 1.95], [2.59, 4.54, 9.52], [8.73, 9.08, 7.17], [8.55, 6.55, 8.92], [7.42, 7.18, 5.13], [4.49, 1.63, 2.39], [5.24, 1.64, 0.2], [5.97, 8.08, 6.64], [3.51, 7.69, 5.24], [9.68, 1.98, 1.05], [3.96, 1.9, 9.46], [3.8, 5.99, 3.58], [4.08, 3.28, 6.8], [6.8, 2.09, 6.93], [0.97, 1.61, 3.86], [10.27, 0.65, 7.33], [5.5, 6.07, 8.75]], "N": [[0.99, 5.09, 7.96], [0.78, 7.58, 7.45], [6.65, 2.5, 4.28], [2.31, 6.81, 9.29], [0.01, 0.81, 6.45], [9.93, 5.96, 6.47], [1.36, 0.73, 3.53], [9.0, 1.99, 4.95], [1.49, 2.65, 7.61], [10.31, 3.48, 6.48], [8.15, 4.32, 5.5]]}}, "density": {"method": "It's an input.", "g_per_cm3": 1.43}, "pressure": {"method": "The static pressure at that density, in r²SCAN+rVV10 by our DFT code.", "known_error": "It was within 1.5 GPa of VASP's in 19 films. It depends on the quench, and isn't a prediction of a deposited film's stress.", "gpa": -1.3}, "thermal_conductivity": {"method": "Calculated by the harmonic theory of Allen and Feldman, in r²SCAN+rVV10 without spin, by our plane-wave PAW DFT code. That relaxed the cell's atoms again at its volume, to 0.003 eV/Å, and found its force constants by perturbation theory, at 500 eV and the k-point (¼, ¼, ¼). They were interpolated to 4×4×4 wavevectors. The long-ranged forces of the Born charges are left out in this cell, where the filled and empty levels at that k-point, which may be a defect's, lie within 0.5 eV, and the levels there are smeared by 0.05 eV. A mode's diffusivity sums its couplings to the others by the heat flux, and we gave that sum's delta function a Gaussian's standard deviation of 2 meV, which is four spacings of the lower half of the modes. The modes have Bose–Einstein statistics, and the structure is frozen at every temperature. Anharmonicity, the long free paths of sound waves, any electrons' heat and a film's interfaces are left out.", "known_error": "It failed its check, and can read far too low. For 17 films of silicon nitride, silicon and carbon at room temperature, it gave a median 0.7 of the measured value, and 0.4 to 1.0 for eight in ten. It told them apart no better than one constant does. Hydrogenated silicon came out at a third of the measured value, and a bulk diamond-like carbon at under a tenth. Three carbon films read 0.8 to 1.5 at room temperature, and 0.4 to 0.9 at 100 K.", "cautions": ["Some of these results are doubtful; see the notes after them."], "at_300_k_w_per_m_k": 0.603, "along_x_y_and_z_at_300_k_w_per_m_k": [0.652, 0.549, 0.608], "by_temperature_w_per_m_k": {"100 K": 0.23, "150 K": 0.348, "200 K": 0.45, "250 K": 0.535, "300 K": 0.603, "400 K": 0.698, "500 K": 0.756, "600 K": 0.794}, "notes_on_the_results": {"cautions": ["In this cell, halving or doubling the Gaussian changes the value at 100 K by 13%."]}}, "notes_on_the_results": {"remarks": ["One melt gave no relaxation. The relaxation stalled."]}, "run_times": ["r²SCAN+rVV10 relaxation, perturbation theory and Allen–Feldman sums in our DFT code (122 atoms): 547 s on 16 vCPUs (AMD EPYC)."]}